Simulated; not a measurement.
{"material": "amorphous W₆₁Si₃₉", "nominal_atomic_percent": {"Si": 39.0, "W": 61.0}, "how_its_cells_were_made": "The learned potential PET-MAD-S 1.6 cooled 6 melts of about 100 atoms (starting temperature 2800 to 3200 K) at 30 to 35 K/ps, with its pressure corrected to DFT's, to 45% of their starting temperature, and then to 300 K in a few ps. VASP, in r²SCAN at one k-point, without spin, then relaxed each glass's atoms and volume at 0 K. So fast a quench leaves more disorder than a real glass has, and the composition may really crystallise or unmix.", "cell": "Number 6 of 6. One cell's values scatter about the glass's.", "atoms_in_the_cell": {"Si": 39, "W": 61}, "structure": {"method": "A learned potential's quench, relaxed in r²SCAN by VASP.", "cubic_cell_side_angstrom": 11.434, "positions_angstrom": {"Si": [[5.05, 5.71, 8.44], [6.64, 3.03, 0.15], [4.54, 9.07, 11.22], [10.7, 1.47, 0.31], [0.81, 4.65, 4.15], [7.49, 10.71, 3.12], [2.79, 10.32, 2.57], [3.87, 3.43, 7.34], [3.17, 4.89, 5.22], [3.84, 5.5, 1.36], [0.53, 0.98, 7.07], [4.99, 0.73, 5.44], [10.15, 4.58, 1.08], [5.77, 0.64, 10.27], [0.22, 9.28, 2.38], [3.89, 2.25, 0.79], [0.46, 4.92, 6.53], [2.41, 11.39, 4.74], [1.14, 6.76, 2.8], [2.36, 9.19, 10.2], [8.38, 6.69, 4.0], [5.47, 0.9, 7.84], [4.01, 7.88, 3.3], [6.74, 6.37, 5.86], [11.09, 9.12, 5.58], [7.69, 8.37, 1.87], [8.58, 0.02, 0.83], [10.23, 4.84, 8.5], [2.9, 4.29, 10.03], [9.26, 1.88, 4.06], [6.31, 4.0, 6.8], [1.24, 6.86, 9.53], [8.97, 0.85, 7.79], [6.68, 1.73, 3.58], [0.45, 7.9, 0.36], [3.68, 8.09, 8.12], [6.63, 10.45, 5.8], [11.42, 4.18, 10.44], [1.46, 7.38, 6.3]], "W": [[3.97, 7.28, 5.71], [11.34, 2.82, 2.68], [10.53, 2.81, 6.03], [7.07, 9.87, 11.08], [2.64, 5.68, 7.7], [9.22, 5.38, 6.2], [11.43, 9.08, 9.6], [10.32, 0.05, 2.47], [8.12, 1.54, 10.3], [3.69, 1.86, 9.47], [7.62, 6.08, 8.38], [8.61, 4.25, 10.51], [10.47, 10.35, 7.51], [0.85, 10.67, 0.39], [7.25, 10.51, 8.36], [7.37, 3.98, 4.5], [4.3, 10.39, 9.0], [7.66, 5.15, 1.86], [9.67, 9.16, 0.49], [10.81, 7.22, 7.7], [4.14, 0.99, 3.04], [9.7, 4.56, 3.62], [11.42, 0.23, 4.74], [9.78, 11.02, 9.97], [7.93, 6.88, 11.28], [4.36, 9.9, 4.89], [1.84, 9.88, 7.07], [5.55, 7.31, 1.32], [5.95, 7.86, 9.66], [5.22, 5.72, 3.85], [3.45, 11.28, 0.14], [10.04, 6.94, 1.94], [8.72, 8.47, 9.13], [2.67, 8.24, 1.26], [1.69, 1.1, 2.23], [9.43, 9.03, 3.56], [5.99, 8.47, 7.12], [8.98, 11.02, 5.32], [1.31, 5.47, 0.69], [2.66, 3.67, 2.66], [10.35, 6.49, 10.42], [1.47, 3.05, 8.19], [1.57, 2.41, 11.25], [6.01, 3.16, 9.14], [3.09, 0.81, 7.04], [5.18, 9.88, 2.12], [7.22, 1.55, 6.1], [8.49, 3.27, 7.82], [4.75, 3.05, 4.92], [5.76, 5.18, 10.89], [6.31, 0.73, 1.37], [6.49, 8.42, 4.12], [1.88, 2.4, 5.08], [8.66, 8.3, 6.27], [3.56, 6.66, 10.43], [1.79, 8.82, 4.34], [10.92, 6.79, 4.69], [1.41, 0.14, 9.32], [10.63, 2.25, 9.18], [8.57, 2.55, 1.68], [5.47, 3.57, 2.19]]}}, "density": {"method": "The volume that VASP's r²SCAN gave after the learned potential's quench.", "known_error": "Against 31 measured amorphous metals it was 3% high on average, and its root-mean-square error in a change was 9%.", "g_per_cm3": 13.7}, "resistivity": {"method": "Calculated by the Kubo–Greenwood formula, in r²SCAN without spin, by our plane-wave PAW DFT code, at 500 eV on a shifted 3×3×3 mesh. The formula's delta function is broadened to a half-width of 0.1 eV at 1/e of its height. The conductivity is averaged over the axes. The structure is VASP's relaxed one, with no thermal motion, so the temperature enters only by the Fermi function. Spin–orbit coupling, localisation beyond the cell, and a real sample's impurities, voids and surfaces are left out.", "known_error": "It narrowly missed our bar on 93 measured amorphous metals with under 40% of Mn, Fe and Co. It was about 10% low on average, and the root-mean-square error of the logarithm was 26% (32% among films), against 53% for one constant. By a split made afterwards, the 71 that are based on transition metals give 21% against 28%, with 83% of clearly different pairs in the right order, where our bar is 85%. All ten that measure over 300 µΩ cm came out at 0.4 to 0.7 of that. Only one of the 93 held nitrogen, and none was a boride or phosphide of an early transition metal.", "cautions": ["Some of these results are doubtful; see the notes after them."], "at_300_k_microohm_cm": 203.0, "at_other_broadenings_microohm_cm": {"0.05 eV": 255.0, "0.2 eV": 186.0, "0.4 eV": 173.0}, "notes_on_the_results": {"cautions": ["In this cell, the program found no broadening at which the conductivity is level at 300 K.", "Halving or doubling the broadening changes it by over a fifth, so it isn't converged.", "The ten checked alloys that were calculated at over 200 µΩ cm came out at 0.5 to 1.4 of their measured values, and mostly too low."]}}, "density_of_states": {"method": "Our sums over the same levels, in r²SCAN without spin, by our plane-wave PAW DFT code, each broadened by exp(−x²/s²) with s = 0.15 eV, and counting both spins.", "known_error": "It wasn't checked against measurements. A measured Sommerfeld coefficient is larger than the bare one, by the electrons' coupling to vibrations and spins.", "at_the_fermi_level_per_ev_and_atom": 0.48}, "run_times": ["r²SCAN ground state and Kubo–Greenwood sums in our DFT code (100 atoms): 166 s on 16 vCPUs (AMD EPYC)."]}